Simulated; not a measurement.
{"formula": "Ca2Sb2O7", "space_group": "Imma", "property": "point defect", "of": {"defect": "O vacancy", "site": ["O", "8h", 0, 0.0938, 0.2713]}, "method": {"name": "HSE06 supercell at one k-point, with the atoms held where r²SCAN left them after a search in PBEsol, and corrected for its size", "program": "VASP 6.6.1, with our DFT code for the band gap and the permittivities, and pydefect 0.10.1 for the correction", "known_error": "Seven anion vacancies' levels were 0.5 eV from measured ones on average."}, "notes": ["Charges from +2 to 0 were calculated, in a supercell of 88 atoms whose images lie 10.5 Å apart. There, at one mean-value k-point, away from Γ, VASP relaxed nine defect structures with PBEsol, and then, with r²SCAN, the best at each charge that the defect held. A relaxation stops, often at its first step in the second functional, once it is predicted to gain under 4 meV more in the first or 8 meV in the second, and that gain is counted. One that runs out of steps may have up to 50 meV left. The size correction (after Kumagai and Oba) uses a static permittivity of 12 to 21 by axis. Of three sites it is on the one that is lowest at a charge of +2, by 0.35 and 1.05 eV in PBEsol. Its other charges were started only there, and on another site its levels may differ.", "VASP then ran HSE06 on three of the defect's structures and on the perfect cell, with the atoms held. Those are the states that were stable in r²SCAN or might become so, and the hybrid hasn't tested any other charge. The valence-band top is the perfect cell's highest level, moved by r²SCAN's step from its k-point to the true top, and the gap of 3.8 eV is HSE06's by our DFT code. These values leave out spin–orbit coupling, which hardly changes the ground state's gap.", "The remaining notes are on the crystal's structure and ground state.", "The gap in r²SCAN is typically 20 to 30% too narrow, by our tests."], "caution": "Some of these results are doubtful; see the notes after them.", "structure": {"cell": {"a": 7.314, "b": 10.228, "c": 7.479}, "sites": [["Ca", "4a", 0, 0, 0], ["Ca", "4c", 0.25, 0.25, 0.25], ["Sb", "4b", 0, 0, 0.5], ["Sb", "4d", 0.25, 0.25, 0.75], ["O", "4e", 0, 0.25, 0.8472], ["O", "8h", 0, 0.0938, 0.2713], ["O", "16j", 0.2086, 0.1182, 0.5634]], "relaxed_in": "r²SCAN", "starting_structure": "a calculated one from the Materials Project"}, "values": {"host_band_gap_eV": 3.78, "stable_charges": [2, 0], "further_charges_may_be_stable": true, "transition_levels": [{"charges": "+2/0", "above_valence_band_eV": 2.42, "below_conduction_band_eV": 1.36}]}, "ground_state": {"method": "r²SCAN", "program": "our DFT code", "energy_above_hull_meV_per_atom": 0, "magnetic_order": "none"}, "notes_on_the_results": {"notes": ["As the Fermi level rises through the gap, the defect's charge goes from +2 to 0. (+2/0) lies 2.42 eV above the valence-band top and 1.36 eV below the conduction-band bottom. It takes more than one electron at once, but there the charge +1 lies 0.09 eV higher, so near that a negative U isn't shown. No negative state was found to be stable in the gap.", "Counting from the valence-band top, the study from r²SCAN's energies, in the same gap, has (+2/0) at 2.40 eV.", "At a charge of +2, its nearest Sb (at first 1.96 Å away) moves about 0.3 Å outwards, and its nearest Ca (at first 2.24 Å away) moves about 0.1 Å outwards. At a charge of 0, its nearest Sb (at first 1.96 Å away) moves about 0.05 Å inwards, and its nearest Ca (at first 2.24 Å away) moves by under 0.05 Å on average.", "At a charge of +1, HSE06 leaves a force of 0.7 eV/Å, net of any in the perfect cell, on an atom of a localised state that misses being stable by 0.09 eV, so that state might gain up to some tenths of an eV by relaxing.", "No run was made at a negative charge, since the search stops where PBEsol shows no level of the defect's own for more electrons, so such a state isn't ruled out.", "HSE06 often makes so wide a gap too narrow, by a few tenths of an eV or, in the widest, by over 2 eV, so levels may lie further from one edge or both than is given, and one just inside the true gap may be missed.", "The remaining notes are on the crystal's structure and ground state.", "Only estimates put some other structures of this formula higher, so one may still be lower. They rest partly on a stored DFT result in our DFT code's r²SCAN+rVV10, shifted by a fit to the scale of our DFT code's r²SCAN, and partly on structures that a learned potential relaxed, and DFT didn't."]}, "run_times": {"this_property": ["Our DFT code, r²SCAN single point (22 atoms, 45 k-points): 6 s on 4 vCPUs (Intel Xeon 6975P-C).", "Our DFT code, HSE06 single point with band energies (22 atoms, 45 k-points, bands at 2 k-points): 1.9 min on 16 vCPUs (AMD EPYC).", "Our DFT code, r²SCAN single point with band energies (22 atoms, 4×4×4 k-mesh, bands at 4 k-points): 14 s on 4 vCPUs (Intel Xeon 6975P-C).", "Our DFT code, r²SCAN DFPT Γ-point phonons, permittivity and Born charges with their ground state (22 atoms, 45 k-points, further k-points of its own for the field's response): 55 s on 16 vCPUs (AMD EPYC).", "pydefect, finite-size charge corrections, 10 runs: 2 to 3 s each on 4 vCPUs, summing to 22 s.", "Its runs, timed or not, include those on the perfect crystal, and the semilocal search for the defect's structures."]}}